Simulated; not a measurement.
{"formula": "Pb(SeH)Br", "space_group": "C2/m", "property": "band gap", "method": {"name": "HSE06, without phonons or spin–orbit coupling, but for the values that name the coupling", "program": "dft", "known_error": "In our tests on ten halides of Tl or Pb, HSE06 without spin–orbit coupling missed the measured gap by 0.3 eV on average, either way."}, "notes": ["HSE06's band edges were sought on its k-mesh, at points where the ground state's bands lie at or near their edges, and where its own levels pointed to a narrower gap. So a place that symmetry doesn't fix is usually taken from those bands, and is only rough.", "The change that spin–orbit coupling makes to the gap is from HSE06 made self-consistent with it.", "In our tests on five halides of Tl or Pb, HSE06's gap with the coupling was 0.4 to 1.0 eV narrower than the measured one.", "Coordinates of k are in the reciprocal axes of the conventional cell."], "structure": {"cell": {"a": 11.537, "b": 4.338, "c": 9.093, "beta": 116.75}, "sites": [["Pb", "4i", 0.1792, 0, 0.1878], ["H", "4i", 0.0801, 0, 0.6451], ["Se", "4i", 0.1809, 0, 0.5884], ["Br", "4i", 0.4064, 0, 0.1214]], "relaxed_in": "r²SCAN+rVV10", "starting_structure": "a calculated one, made by putting other elements into a structure from the Materials Project or the Crystallography Open Database and relaxing it with the learned potential PET-OMat"}, "values": {"band_gap_eV": 2.35, "gap_type": "indirect", "valence_top_at": "near k = (1, 0.11, 0)", "conduction_bottom_at": "zone-boundary point k = (1, 0, 0)", "least_direct_gap_eV": 2.46, "least_direct_gap_at": "zone-boundary point k = (1, 0, 0)", "band_gap_with_spin_orbit_eV": 2.06, "least_direct_gap_with_spin_orbit_eV": 2.16}, "ground_state": {"method": "r²SCAN+rVV10", "program": "dft", "energy_above_hull_meV_per_atom": 27, "band_gap_eV": 1.99, "band_gap_with_spin_orbit_eV": 1.7, "magnetic_order": "none"}, "notes_on_the_results": {"notes": ["At their nearest, the two edges' k-points lie 0.16 Å⁻¹ apart."]}, "run_times": {"this_property": ["HSE06 single point with band energies, 2 runs (8 atoms): 14 s (24 k-points, bands at 1 k-point) and 18 s (54 k-points, bands at 2 k-points) on 16 vCPUs (AMD EPYC).", "HSE06+SOC single point with band energies (8 atoms, 24 k-points, bands at 1 k-point): 41 s on 16 vCPUs (AMD EPYC).", "Together these used 19 vCPU-minutes."]}}